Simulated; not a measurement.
{"formula": "Ca[B(OH)4]2·2H2O", "space_group": "P2/c", "property": "relaxed structure and formation energy", "method": {"name": "r²SCAN+rVV10", "program": "dft", "known_error": "On molecular and organic crystals with hydrogen in our tests, none with a Hubbard U, it put 14 formation energies 0.1 eV per atom below their measured enthalpies, and made volumes 5% too small, on average. Its competing phases and elements may have used one too. Put on one zero, their energies agreed within 0.13 meV per atom in nine of ten, but about one magnetic run in fifty ended in another state."}, "notes": ["The hull is built from a list of measured and predicted phases of these elements, in the same method. Most of those were relaxed by a learned potential and then loosely by DFT, which in a few left the potential's cell as it was.", "The formation energy leaves out zero-point energy, which matters with so much hydrogen.", "A label such as H1 counts that element's sites, in the structure's order.", "The formation energy is relative to fcc Ca, H₂ molecules, α-rhombohedral B and O₂ molecules.", "Our list of phases has no other structure of this formula, so none was compared.", "The gap in r²SCAN+rVV10 is typically 20 to 30% too narrow, by our tests."], "values": {"formation_energy_eV_per_atom": -1.615, "energy_above_hull_meV_per_atom": 3, "cohesive_energy_eV_per_atom": 4.47, "band_gap_eV": 6.12, "gap_is_direct": true, "least_direct_gap_eV": 6.12, "density_g_per_cm3": 2.0, "volume_Å3_per_atom": 7.78, "magnetic_order": "none", "dimensions_of_bonding": 1, "is_polar": false, "nearest_neighbours_Å": {"H–O": 0.97, "B–O": 1.46, "Ca–O": 2.36}, "neighbours": {"Ca": "8 O at 2.36 to 2.59 Å", "H1 and H4": "1 O at 0.98 to 0.99 Å, facing 1 O at 1.71 to 1.72 Å (O–H···O 170 to 175°)", "H2, H3, H5 and H6": "1 O at 0.97 to 0.99 Å, facing 1 O at 1.77 to 1.89 Å (O–H···O 142 to 174°)", "B": "4 O (2 at 1.46, 1 at 1.47 and 1 at 1.49 Å)", "O1": "1 H at 0.98 Å, 1 B at 1.49 Å and 2 Ca at 2.37 and 2.59 Å", "O2": "1 H at 0.97 Å and 1 B at 1.46 Å", "O3 and O4": "1 H at 0.98 to 0.99 Å, 1 B at 1.46 to 1.47 Å and 1 Ca at 2.36 to 2.47 Å", "O5": "2 H at 0.98 and 0.99 Å (105° apart)"}, "shortest_distances_of_other_pairs_Å": {"Ca–Ca": 3.96}, "lowest_mixture_of_other_formulas": [{"formula": "CaB2O(OH)6·2H2O", "space_group": "P-1", "share_of_atoms": 0.88, "formation_energy_eV_per_atom": -1.692, "structure_is_from": "the Materials Project"}, {"formula": "H2O", "space_group": "R-3", "share_of_atoms": 0.12, "formation_energy_eV_per_atom": -1.067, "structure_is_from": "the Materials Project"}], "energy_above_that_mixture_meV_per_atom": 3}, "measured": ["Measured at an unlisted temperature: a = 8.012 Å, b = 6.649 Å, c = 8.006 Å and β = 104.21° (Doklady Akademii Nauk SSSR 228, 1337, 1976; COD 9011922). The relaxed volume is 5.9% smaller. In the measured cell, the relaxed fractional coordinates put every atom but H within 0.07 Å of its measured place, and every H within 0.17 Å. A measured place of H is often rough, above all where it was found with X-rays, which hardly see H and put it too near the atom that it is bonded to.", "Measured: density 1.88 g/cm³ (hexahydroborite).", "Measured: density 1.87 g/cm³ (hexahydroborite, measured specific gravity).", "Measured: volume 8.27 Å³/atom (diffraction)."], "structure": {"cell": {"a": 7.819, "b": 6.522, "c": 7.876, "beta": 104.43}, "sites": [["Ca", "2e", 0, 0.033, 0.25], ["H", "4g", 0.085, 0.3406, 0.0135], ["H", "4g", 0.2161, 0.4803, 0.2495], ["H", "4g", 0.3391, 0.1623, 0.8077], ["H", "4g", 0.3554, 0.2313, 0.4148], ["H", "4g", 0.3672, 0.3278, 0.0788], ["H", "4g", 0.3764, 0.0897, 0.1001], ["B", "4g", 0.1846, 0.2733, 0.5705], ["O", "4g", 0.0078, 0.225, 0.9646], ["O", "4g", 0.2286, 0.4817, 0.6336], ["O", "4g", 0.2279, 0.2532, 0.4007], ["O", "4g", 0.2718, 0.1129, 0.6931], ["O", "4g", 0.421, 0.2046, 0.0422]], "relaxed_in": "r²SCAN+rVV10", "before_relaxation": {"source": "a measured one from the Crystallography Open Database", "space_group": "P2/c", "cell": {"a": 8.012, "b": 6.649, "c": 8.006, "beta": 104.21}, "sites": [["Ca", "2e", 0, 0.0314, 0.25], ["H", "4g", 0.081, 0.322, 0.011], ["H", "4g", 0.216, 0.49, 0.235], ["H", "4g", 0.339, 0.149, 0.793], ["H", "4g", 0.344, 0.233, 0.42], ["H", "4g", 0.379, 0.326, 0.068], ["H", "4g", 0.381, 0.114, 0.103], ["B", "4g", 0.1812, 0.2708, 0.5687], ["O", "4g", 0.0076, 0.2226, 0.9665], ["O", "4g", 0.2215, 0.4771, 0.6302], ["O", "4g", 0.2244, 0.249, 0.4018], ["O", "4g", 0.2656, 0.1171, 0.6927], ["O", "4g", 0.4212, 0.2111, 0.0436]]}}, "notes_on_the_results": {"notes": ["DFT reaches this structure both by itself and after a learned potential has taken the relaxation's first steps. No distortion of lower symmetry was looked for, except any that an order of spins or orbitals brings, so the crystal may be unstable against one.", "Its volume ends 6% smaller than in the measured structure from which it began. The calculation leaves out thermal and zero-point expansion.", "Through its 8 O, Ca shares edges with 2 Ca and 4 B. Through its 4 O, B shares edges with 2 Ca.", "The strongest bonds, judged by their lengths, form chains and separate H₂O groups, and the shortest contact between those is H–O at 1.71 Å. Between atoms other than H it is O–O at 2.69 Å.", "The relaxed crystal is itself among the listed phases, one from the Materials Project, and the Materials Project or the COD lists a sample in its space group.", "No moments survive from a start with parallel spins.", "The band gap is direct, at Γ."]}, "run_times": {"relaxation_and_ground_state": ["The learned potential PET-MAD, first guess at the structure, which DFT may not use (50 atoms): 21 s on 4 vCPUs (AMD EPYC).", "r²SCAN+rVV10 single point, 2 runs (50 atoms, 24 k-points, spin-polarised): 9 to 11 s each on 16 vCPUs (AMD EPYC).", "r²SCAN+rVV10 relaxation, 4 runs (50 atoms): from 12 s (18 k-points, 7 steps) to 15 s (18 k-points, 5 steps) on 16 vCPUs, summing to 55 s.", "r²SCAN+rVV10 single point with band energies, 2 runs (50 atoms, 24 k-points): 9 s (bands at 21 k-points) and 19 s (bands at 84 k-points) on 16 vCPUs (AMD EPYC).", "Together these used 29 vCPU-minutes."]}}